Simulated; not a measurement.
{"material": "amorphous Ca₇₀La₃₀", "nominal_atomic_percent": {"Ca": 70.0, "La": 30.0}, "how_its_cells_were_made": "The learned potential PET-MAD-S 1.6 cooled 6 melts of about 100 atoms (starting temperature 1500 to 1700 K) at 18 to 160 K/ps, with its pressure corrected to DFT's, to 45% of their starting temperature, and then to 300 K in a few ps. VASP, in r²SCAN at one k-point, without spin, then relaxed each glass's atoms and volume at 0 K. So fast a quench leaves more disorder than a real glass has, and the composition may really crystallise or unmix.", "cell": "Number 3 of 6. One cell's values scatter about the glass's.", "atoms_in_the_cell": {"Ca": 70, "La": 30}, "structure": {"method": "A learned potential's quench, relaxed in r²SCAN by VASP.", "cubic_cell_side_angstrom": 16.112, "positions_angstrom": {"Ca": [[6.19, 14.95, 11.85], [11.59, 11.61, 3.15], [3.16, 15.14, 5.13], [6.87, 11.86, 9.85], [11.91, 8.75, 5.16], [14.69, 12.02, 1.1], [9.26, 2.0, 9.86], [6.95, 0.59, 4.82], [14.61, 2.95, 13.91], [1.77, 12.05, 3.52], [3.3, 4.91, 2.6], [3.2, 12.76, 10.98], [8.43, 1.44, 13.4], [7.53, 11.12, 1.12], [1.48, 3.17, 11.48], [0.79, 9.65, 11.29], [1.97, 15.07, 0.75], [13.05, 7.27, 11.13], [12.29, 0.61, 11.8], [14.55, 11.9, 5.27], [7.23, 3.98, 3.48], [11.28, 4.21, 12.72], [5.03, 0.57, 14.97], [3.14, 6.79, 15.57], [13.37, 5.89, 7.05], [3.87, 10.34, 0.65], [2.17, 15.73, 12.9], [15.8, 5.33, 1.43], [10.3, 3.44, 6.27], [5.36, 13.97, 2.17], [3.98, 8.85, 9.24], [0.42, 2.73, 7.63], [9.64, 14.37, 10.52], [11.39, 1.42, 15.41], [0.08, 6.29, 13.14], [14.91, 15.4, 14.87], [5.8, 4.13, 15.67], [9.58, 4.71, 0.09], [2.98, 0.15, 8.9], [15.55, 0.14, 10.32], [4.66, 6.64, 5.8], [0.37, 6.49, 9.24], [4.45, 9.8, 12.92], [8.75, 6.64, 5.58], [1.29, 12.09, 14.36], [11.19, 10.91, 11.15], [4.97, 13.05, 14.59], [6.08, 7.42, 2.37], [1.91, 2.79, 15.57], [0.22, 8.8, 0.03], [10.28, 8.8, 8.34], [7.84, 1.15, 1.09], [1.36, 9.28, 6.55], [14.03, 9.78, 8.47], [7.76, 5.06, 12.41], [3.45, 4.66, 8.64], [12.84, 13.67, 8.58], [0.78, 5.49, 5.33], [0.51, 12.68, 8.44], [14.86, 12.94, 11.71], [11.74, 13.68, 13.69], [8.59, 14.28, 15.36], [6.91, 7.91, 14.97], [3.91, 12.23, 7.34], [4.12, 6.13, 12.02], [5.3, 2.42, 11.19], [12.24, 5.33, 3.05], [6.45, 15.4, 8.22], [13.85, 9.94, 13.74], [10.28, 5.41, 9.35]], "La": [[6.78, 6.2, 8.93], [15.18, 8.39, 3.66], [2.2, 8.37, 3.15], [13.91, 3.67, 10.03], [6.74, 3.26, 7.55], [9.83, 15.83, 6.86], [10.94, 11.0, 15.8], [15.69, 15.54, 6.46], [4.96, 10.22, 4.33], [9.23, 14.33, 3.32], [7.87, 8.55, 11.13], [12.32, 15.03, 4.93], [12.68, 1.27, 8.02], [8.25, 11.15, 13.43], [9.74, 12.22, 6.89], [13.95, 2.54, 5.01], [1.0, 1.81, 3.45], [12.16, 14.8, 1.39], [4.26, 1.56, 2.46], [6.97, 9.56, 7.17], [14.09, 1.77, 1.61], [10.31, 8.03, 13.8], [3.88, 2.67, 5.59], [12.73, 8.63, 1.19], [9.79, 8.05, 1.79], [10.73, 1.67, 3.15], [8.58, 10.09, 4.35], [12.96, 6.47, 15.21], [6.8, 12.85, 5.43], [15.4, 15.17, 3.37]]}}, "density": {"method": "The volume that VASP's r²SCAN gave after the learned potential's quench.", "known_error": "Against 31 measured amorphous metals it was 3% high on average, and its root-mean-square error in a change was 9%.", "g_per_cm3": 2.77}, "resistivity": {"method": "Calculated by the Kubo–Greenwood formula, in r²SCAN without spin, by our plane-wave PAW DFT code, at 500 eV on a shifted 3×3×3 mesh. The formula's delta function is broadened to a half-width of 0.1 eV at 1/e of its height. The conductivity is averaged over the axes. The structure is VASP's relaxed one, with no thermal motion, so the temperature enters only by the Fermi function. Spin–orbit coupling, localisation beyond the cell, and a real sample's impurities, voids and surfaces are left out.", "known_error": "It narrowly missed our bar on 93 measured amorphous metals with under 40% of Mn, Fe and Co. It was about 10% low on average, and the root-mean-square error of the logarithm was 26% (32% among films), against 53% for one constant. By a split made afterwards, the 71 that are based on transition metals give 21% against 28%, with 83% of clearly different pairs in the right order, where our bar is 85%. All ten that measure over 300 µΩ cm came out at 0.4 to 0.7 of that. Only one of the 93 held nitrogen, and none was a boride or phosphide of an early transition metal.", "at_300_k_microohm_cm": 163.0, "at_other_broadenings_microohm_cm": {"0.05 eV": 168.0, "0.2 eV": 159.0, "0.4 eV": 167.0}, "notes_on_the_results": {"cautions": ["Among the checked alloys that were calculated at 100 to 200 µΩ cm, one constant did as well as this method (22%), so a small difference from another such alloy may not be real."]}}, "density_of_states": {"method": "Our sums over the same levels, in r²SCAN without spin, by our plane-wave PAW DFT code, each broadened by exp(−x²/s²) with s = 0.15 eV, and counting both spins.", "known_error": "It wasn't checked against measurements. A measured Sommerfeld coefficient is larger than the bare one, by the electrons' coupling to vibrations and spins.", "at_the_fermi_level_per_ev_and_atom": 1.2}, "run_times": ["r²SCAN ground state and Kubo–Greenwood sums in our DFT code (100 atoms): 564 s on 60 vCPUs (Intel Xeon)."]}